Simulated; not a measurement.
{"series": "A free film of monoclinic (P2₁/c) Hf0.5Zr0.5O2 with (001) faces, at its crystal's own lattice, with 2 × (O replaced by 2 F) on each face of the cell", "what_changes": "the thickness", "about": "These values are gathered from the members' own records, and the series may have further members that aren't given here. A pair of members is compared in the methods that have both. The methods disagree on it if two put it in opposite orders, each by more than any stated margin, and it's otherwise too close to tell if one is within that margin. Signs are counted likewise. A percentage is null where the mean size is within the margin. Agreement between methods doesn't show that they're right.", "quantities": [{"quantity": "the mean surface energy of its two faces, against free HF and H2O at 0 K, in J/m²", "methods_and_checks": ["Single points, in VASP unless another code is named, on r²SCAN+rVV10 structures that the learned potential PET-MAD searched, at 0 K with static nuclei. One-shot HSE06 is HSE06's energy and levels on r²SCAN+rVV10's orbitals, without self-consistency. It hasn't been checked against measurements. A search with twice the effort, from another seed, found a lower form, by over 0.02 J/m², in 3 of 34 films with an ending or moved ions that keep their phase. The largest gain was 0.09 J/m², or 8% of their mean surface energy. The records give the forms so found, but a film with no such start may have missed as much."], "members": [{"member": "2 layers", "note": "The bare film that its change counts from is only metastable, 0.45 J/m² over one that has left the phase, in r²SCAN+rVV10.", "r²SCAN+rVV10": -0.999, "r²SCAN": -1.125, "PBEsol": -0.926, "LDA": -1.04, "one-shot HSE06": -0.996, "HSE06": -1.001}, {"member": "4 layers", "r²SCAN+rVV10": -0.958, "r²SCAN": -1.101, "PBEsol": -0.911, "LDA": -1.031, "one-shot HSE06": -0.98, "HSE06": -0.985}, {"member": "6 layers", "r²SCAN+rVV10": -0.957, "r²SCAN": -1.098, "PBEsol": -0.908, "LDA": -1.031, "one-shot HSE06": -0.97, "HSE06": -0.974}, {"member": "8 layers", "r²SCAN+rVV10": -0.957, "r²SCAN": -1.099, "PBEsol": -0.909, "LDA": -1.032, "one-shot HSE06": -0.973, "HSE06": -0.977}], "agreement": {"margin": 0.02, "all methods": {"on_each_member's_sign": {"agree": 4, "disagree": 0}, "on_each_pair's_order": {"agree": 0, "disagree": 0, "too_close_to_tell": 6}}, "r²SCAN against r²SCAN+rVV10": {"on_each_member's_sign": {"agree": 4, "disagree": 0}, "on_each_pair's_order": {"agree": 3, "disagree": 0, "too_close_to_tell": 3}, "mean_difference": -0.138, "mean_absolute_difference_as_percent_of_the_mean_size": 14.3, "mean_absolute_difference_in_changes_between_members_as_percent_of_their_mean_size": 40.9}, "PBEsol against r²SCAN+rVV10": {"on_each_member's_sign": {"agree": 4, "disagree": 0}, "on_each_pair's_order": {"agree": 0, "disagree": 0, "too_close_to_tell": 6}, "mean_difference": 0.0542, "mean_absolute_difference_as_percent_of_the_mean_size": 5.6, "mean_absolute_difference_in_changes_between_members_as_percent_of_their_mean_size": 62.2}, "LDA against r²SCAN+rVV10": {"on_each_member's_sign": {"agree": 4, "disagree": 0}, "on_each_pair's_order": {"agree": 0, "disagree": 0, "too_close_to_tell": 6}, "mean_difference": -0.0658, "mean_absolute_difference_as_percent_of_the_mean_size": 6.8, "mean_absolute_difference_in_changes_between_members_as_percent_of_their_mean_size": 81.1}, "one-shot HSE06 against r²SCAN+rVV10": {"on_each_member's_sign": {"agree": 4, "disagree": 0}, "on_each_pair's_order": {"agree": 2, "disagree": 0, "too_close_to_tell": 4}, "mean_difference": -0.012, "mean_absolute_difference_as_percent_of_the_mean_size": 1.4, "mean_absolute_difference_in_changes_between_members_as_percent_of_their_mean_size": 61.4}, "HSE06 against r²SCAN+rVV10": {"on_each_member's_sign": {"agree": 4, "disagree": 0}, "on_each_pair's_order": {"agree": 2, "disagree": 0, "too_close_to_tell": 4}, "mean_difference": -0.0165, "mean_absolute_difference_as_percent_of_the_mean_size": 1.7, "mean_absolute_difference_in_changes_between_members_as_percent_of_their_mean_size": 61.4}}}, {"quantity": "the film's energy over the compound's usual crystal, against free HF and H2O at 0 K, in meV per cation", "methods_and_checks": ["Single points, in VASP unless another code is named, on r²SCAN+rVV10 structures that the learned potential PET-MAD searched, at 0 K with static nuclei. One-shot HSE06 is HSE06's energy and levels on r²SCAN+rVV10's orbitals, without self-consistency. It hasn't been checked against measurements. A search with twice the effort, from another seed, found a lower form, by over 0.02 J/m², in 3 of 34 films with an ending or moved ions that keep their phase. The largest gain was 0.09 J/m², or 8% of their mean surface energy. The records give the forms so found, but a film with no such start may have missed as much."], "members": [{"member": "2 layers", "note": "The bare film that its change counts from is only metastable, 0.45 J/m² over one that has left the phase, in r²SCAN+rVV10.", "r²SCAN+rVV10": -829.1, "r²SCAN": -933.9, "PBEsol": -768.3, "LDA": -863.1, "one-shot HSE06": -826.6, "HSE06": -831.1}, {"member": "4 layers", "r²SCAN+rVV10": -397.2, "r²SCAN": -456.9, "PBEsol": -378.2, "LDA": -427.6, "one-shot HSE06": -406.5, "HSE06": -408.7}, {"member": "6 layers", "r²SCAN+rVV10": -264.4, "r²SCAN": -303.5, "PBEsol": -251.1, "LDA": -285.1, "one-shot HSE06": -268.3, "HSE06": -269.6}, {"member": "8 layers", "r²SCAN+rVV10": -198.2, "r²SCAN": -227.8, "PBEsol": -188.6, "LDA": -214.0, "one-shot HSE06": -201.8, "HSE06": -202.7}], "agreement": {"margin": 3.0, "all methods": {"on_each_member's_sign": {"agree": 4, "disagree": 0}, "on_each_pair's_order": {"agree": 6, "disagree": 0}}, "r²SCAN against r²SCAN+rVV10": {"on_each_member's_sign": {"agree": 4, "disagree": 0}, "on_each_pair's_order": {"agree": 6, "disagree": 0}, "mean_difference": -58.3, "mean_absolute_difference_as_percent_of_the_mean_size": 13.8, "mean_absolute_difference_in_changes_between_members_as_percent_of_their_mean_size": 12.2}, "PBEsol against r²SCAN+rVV10": {"on_each_member's_sign": {"agree": 4, "disagree": 0}, "on_each_pair's_order": {"agree": 6, "disagree": 0}, "mean_difference": 25.7, "mean_absolute_difference_as_percent_of_the_mean_size": 6.1, "mean_absolute_difference_in_changes_between_members_as_percent_of_their_mean_size": 7.9}, "LDA against r²SCAN+rVV10": {"on_each_member's_sign": {"agree": 4, "disagree": 0}, "on_each_pair's_order": {"agree": 6, "disagree": 0}, "mean_difference": -25.2, "mean_absolute_difference_as_percent_of_the_mean_size": 6.0, "mean_absolute_difference_in_changes_between_members_as_percent_of_their_mean_size": 3.2}, "one-shot HSE06 against r²SCAN+rVV10": {"on_each_member's_sign": {"agree": 4, "disagree": 0}, "on_each_pair's_order": {"agree": 6, "disagree": 0}, "mean_difference": -3.58, "mean_absolute_difference_as_percent_of_the_mean_size": 1.1, "mean_absolute_difference_in_changes_between_members_as_percent_of_their_mean_size": 1.8}, "HSE06 against r²SCAN+rVV10": {"on_each_member's_sign": {"agree": 4, "disagree": 0}, "on_each_pair's_order": {"agree": 6, "disagree": 0}, "mean_difference": -5.8, "mean_absolute_difference_as_percent_of_the_mean_size": 1.4, "mean_absolute_difference_in_changes_between_members_as_percent_of_their_mean_size": 1.4}}}, {"quantity": "the film's gap, in eV", "methods_and_checks": ["Single points, in VASP unless another code is named, on r²SCAN+rVV10 structures that the learned potential PET-MAD searched, at 0 K with static nuclei. One-shot HSE06 is HSE06's energy and levels on r²SCAN+rVV10's orbitals, without self-consistency. The crystals' ionisation energies in HSE06, one-shot or self-consistent, against 9 from photoemission on oxides and GaN: 7% off on average (our mark is 10%), and 3 are too large in size; the changes between them are 71% off (mark 50%), and 24 of 27 go the right way. This missed our marks. A search with twice the effort, from another seed, found a lower form, by over 0.02 J/m², in 3 of 34 films with an ending or moved ions that keep their phase. The largest gain was 0.09 J/m², or 8% of their mean surface energy. The records give the forms so found, but a film with no such start may have missed as much. One-shot gaps are wider than self-consistent ones by 10% in TiO2, 32% in CeO2, and within 5% of them in our other compounds that had both."], "members": [{"member": "2 layers", "note": "The bare film that its change counts from is only metastable, 0.45 J/m² over one that has left the phase, in r²SCAN+rVV10.", "r²SCAN+rVV10": 5.32, "one-shot HSE06": 6.61, "HSE06": 6.53}, {"member": "4 layers", "r²SCAN+rVV10": 4.53, "one-shot HSE06": 5.75, "HSE06": 5.66}, {"member": "6 layers", "r²SCAN+rVV10": 4.42, "one-shot HSE06": 5.63, "HSE06": 5.53}, {"member": "8 layers", "r²SCAN+rVV10": 4.33, "one-shot HSE06": 5.53, "HSE06": 5.44}], "agreement": {"margin": 0.05, "all methods": {"on_each_member's_sign": {"agree": 4, "disagree": 0}, "on_each_pair's_order": {"agree": 6, "disagree": 0}}, "one-shot HSE06 against r²SCAN+rVV10": {"on_each_member's_sign": {"agree": 4, "disagree": 0}, "on_each_pair's_order": {"agree": 6, "disagree": 0}, "mean_difference": 1.23, "mean_absolute_difference_as_percent_of_the_mean_size": 26.5, "mean_absolute_difference_in_changes_between_members_as_percent_of_their_mean_size": 9.1}, "HSE06 against r²SCAN+rVV10": {"on_each_member's_sign": {"agree": 4, "disagree": 0}, "on_each_pair's_order": {"agree": 6, "disagree": 0}, "mean_difference": 1.14, "mean_absolute_difference_as_percent_of_the_mean_size": 24.5, "mean_absolute_difference_in_changes_between_members_as_percent_of_their_mean_size": 10.4}}}, {"quantity": "the crystal's ionisation energy through the film's faces, as their mean, in eV", "methods_and_checks": ["Single points, in VASP unless another code is named, on r²SCAN+rVV10 structures that the learned potential PET-MAD searched, at 0 K with static nuclei. One-shot HSE06 is HSE06's energy and levels on r²SCAN+rVV10's orbitals, without self-consistency. The crystals' ionisation energies in HSE06, one-shot or self-consistent, against 9 from photoemission on oxides and GaN: 7% off on average (our mark is 10%), and 3 are too large in size; the changes between them are 71% off (mark 50%), and 24 of 27 go the right way. This missed our marks. A search with twice the effort, from another seed, found a lower form, by over 0.02 J/m², in 3 of 34 films with an ending or moved ions that keep their phase. The largest gain was 0.09 J/m², or 8% of their mean surface energy. The records give the forms so found, but a film with no such start may have missed as much. One-shot gaps are wider than self-consistent ones by 10% in TiO2, 32% in CeO2, and within 5% of them in our other compounds that had both."], "members": [{"member": "2 layers", "note": "The bare film that its change counts from is only metastable, 0.45 J/m² over one that has left the phase, in r²SCAN+rVV10.", "r²SCAN+rVV10": 9.63, "one-shot HSE06": 10.36, "HSE06": 10.48}, {"member": "4 layers", "r²SCAN+rVV10": 9.45, "one-shot HSE06": 10.19, "HSE06": 10.3}, {"member": "6 layers", "r²SCAN+rVV10": 9.42, "one-shot HSE06": 10.16, "HSE06": 10.27}, {"member": "8 layers", "r²SCAN+rVV10": 9.42, "one-shot HSE06": 10.16, "HSE06": 10.27}], "agreement": {"margin": 0.05, "all methods": {"on_each_member's_sign": {"agree": 4, "disagree": 0}, "on_each_pair's_order": {"agree": 3, "disagree": 0, "too_close_to_tell": 3}}, "one-shot HSE06 against r²SCAN+rVV10": {"on_each_member's_sign": {"agree": 4, "disagree": 0}, "on_each_pair's_order": {"agree": 3, "disagree": 0, "too_close_to_tell": 3}, "mean_difference": 0.737, "mean_absolute_difference_as_percent_of_the_mean_size": 7.8, "mean_absolute_difference_in_changes_between_members_as_percent_of_their_mean_size": 4.5}, "HSE06 against r²SCAN+rVV10": {"on_each_member's_sign": {"agree": 4, "disagree": 0}, "on_each_pair's_order": {"agree": 3, "disagree": 0, "too_close_to_tell": 3}, "mean_difference": 0.85, "mean_absolute_difference_as_percent_of_the_mean_size": 9.0, "mean_absolute_difference_in_changes_between_members_as_percent_of_their_mean_size": 0.0}}}, {"quantity": "the energy of the change from the bare film, against free HF and H2O at 0 K, in eV for each (O replaced by 2 F)", "methods_and_checks": ["Single points, in VASP unless another code is named, on r²SCAN+rVV10 structures that the learned potential PET-MAD searched, at 0 K with static nuclei. One-shot HSE06 is HSE06's energy and levels on r²SCAN+rVV10's orbitals, without self-consistency. It hasn't been checked against measurements. A search with twice the effort, from another seed, found a lower form, by over 0.02 J/m², in 3 of 34 films with an ending or moved ions that keep their phase. The largest gain was 0.09 J/m², or 8% of their mean surface energy. The records give the forms so found, but a film with no such start may have missed as much."], "members": [{"member": "2 layers", "note": "The bare film that its change counts from is only metastable, 0.45 J/m² over one that has left the phase, in r²SCAN+rVV10.", "r²SCAN+rVV10": -2.59, "r²SCAN": -2.509, "PBEsol": -2.271, "LDA": -2.584, "one-shot HSE06": -2.298, "HSE06": -2.3}, {"member": "4 layers", "r²SCAN+rVV10": -2.366, "r²SCAN": -2.278, "PBEsol": -2.082, "LDA": -2.422, "one-shot HSE06": -2.073, "HSE06": -2.075}, {"member": "6 layers", "r²SCAN+rVV10": -2.392, "r²SCAN": -2.298, "PBEsol": -2.098, "LDA": -2.438, "one-shot HSE06": -2.086, "HSE06": -2.088}, {"member": "8 layers", "r²SCAN+rVV10": -2.398, "r²SCAN": -2.303, "PBEsol": -2.102, "LDA": -2.442, "one-shot HSE06": -2.091, "HSE06": -2.093}], "agreement": {"margin": 0.03, "all methods": {"on_each_member's_sign": {"agree": 4, "disagree": 0}, "on_each_pair's_order": {"agree": 3, "disagree": 0, "too_close_to_tell": 3}}, "r²SCAN against r²SCAN+rVV10": {"on_each_member's_sign": {"agree": 4, "disagree": 0}, "on_each_pair's_order": {"agree": 3, "disagree": 0, "too_close_to_tell": 3}, "mean_difference": 0.0895, "mean_absolute_difference_as_percent_of_the_mean_size": 3.7, "mean_absolute_difference_in_changes_between_members_as_percent_of_their_mean_size": 7.1}, "PBEsol against r²SCAN+rVV10": {"on_each_member's_sign": {"agree": 4, "disagree": 0}, "on_each_pair's_order": {"agree": 3, "disagree": 0, "too_close_to_tell": 3}, "mean_difference": 0.298, "mean_absolute_difference_as_percent_of_the_mean_size": 12.2, "mean_absolute_difference_in_changes_between_members_as_percent_of_their_mean_size": 15.8}, "LDA against r²SCAN+rVV10": {"on_each_member's_sign": {"agree": 4, "disagree": 0}, "on_each_pair's_order": {"agree": 3, "disagree": 0, "too_close_to_tell": 3}, "mean_difference": -0.035, "mean_absolute_difference_as_percent_of_the_mean_size": 1.6, "mean_absolute_difference_in_changes_between_members_as_percent_of_their_mean_size": 27.7}, "one-shot HSE06 against r²SCAN+rVV10": {"on_each_member's_sign": {"agree": 4, "disagree": 0}, "on_each_pair's_order": {"agree": 3, "disagree": 0, "too_close_to_tell": 3}, "mean_difference": 0.299, "mean_absolute_difference_as_percent_of_the_mean_size": 12.3, "mean_absolute_difference_in_changes_between_members_as_percent_of_their_mean_size": 8.6}, "HSE06 against r²SCAN+rVV10": {"on_each_member's_sign": {"agree": 4, "disagree": 0}, "on_each_pair's_order": {"agree": 3, "disagree": 0, "too_close_to_tell": 3}, "mean_difference": 0.297, "mean_absolute_difference_as_percent_of_the_mean_size": 12.2, "mean_absolute_difference_in_changes_between_members_as_percent_of_their_mean_size": 8.6}}}, {"quantity": "the mean surface stress, in N/m", "methods_and_checks": ["Single points, in VASP unless another code is named, on r²SCAN+rVV10 structures that the learned potential PET-MAD searched, at 0 K with static nuclei. One-shot HSE06 is HSE06's energy and levels on r²SCAN+rVV10's orbitals, without self-consistency. It hasn't been checked against measurements. A search with twice the effort, from another seed, found a lower form, by over 0.02 J/m², in 3 of 34 films with an ending or moved ions that keep their phase. The largest gain was 0.09 J/m², or 8% of their mean surface energy. The records give the forms so found, but a film with no such start may have missed as much."], "members": [{"member": "2 layers", "note": "The bare film that its change counts from is only metastable, 0.45 J/m² over one that has left the phase, in r²SCAN+rVV10.", "r²SCAN+rVV10": 0.26}, {"member": "4 layers", "r²SCAN+rVV10": -0.59}, {"member": "6 layers", "r²SCAN+rVV10": -0.6}, {"member": "8 layers", "r²SCAN+rVV10": -0.6}]}]}